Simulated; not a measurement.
{"formula": "CaLa2Sc", "space_group": "P4/mmm", "property": "plasma frequency and Fermi velocity", "method": {"name": "r²SCAN", "program": "The DFT code and BoltzTraP2 26.3.1", "known_error": "In our tests on 28 metals, its plasma frequencies missed the measured ones by 13% in the median and were mostly too high, most of all in the magnets Fe and FeSn, at 1.7 and 2.6 times the measured."}, "notes": ["BoltzTraP2 interpolated the bands from 355 irreducible k-points. The sums over the Fermi surface are at 300 K, without spin–orbit coupling. The plasma frequency is Drude's, unscreened. All electrons are taken to have one mean free path λ, which isn't calculated. Correlations that make electrons heavier are left out.", "These are the figures of the magnetic order that is given, and can change much with that order."], "caution": "The crystal's structure or ground state is in some doubt; see the notes after the results.", "structure": {"cell": {"a": 4.059, "c": 8.777}, "sites": [["Ca", "1a", 0, 0, 0], ["La", "2h", 0.5, 0.5, 0.2858], ["Sc", "1b", 0, 0, 0.5]], "relaxed_in": "r²SCAN", "starting_structure": "a calculated one from the Alexandria database"}, "values": {"plasma_frequency_eV": 2.85, "rms_fermi_velocity_1e5_m_per_s": 3.09, "resistivity_times_mean_free_path_1e-16_ohm_m2": 20.4, "lowest_plasma_frequency_eV": 2.81, "highest_plasma_frequency_eV": 2.93, "resistivity_times_mean_free_path_along_best_axis_1e-16_ohm_m2": 19.7, "resistivity_times_mean_free_path_along_worst_axis_1e-16_ohm_m2": 20.7, "spin_polarisation_of_current_percent": 15}, "ground_state": {"method": "r²SCAN", "program": "dft", "energy_above_hull_meV_per_atom": 76, "magnetic_order": "ferromagnetic"}, "notes_on_the_results": {"notes": ["The plasma frequency is 2.81 eV in the ab plane and 2.93 along c, with a root mean square of 2.85.", "The resistivity times λ is 20.7 × 10⁻¹⁶ Ω m² in the ab plane and 19.7 along c, with a harmonic mean of 20.4.", "The mean plasma frequency is 2.16 eV for the majority spin and 1.86 eV for the minority spin, which add in squares. In these sums the two spins have 0.79 and 0.39 states per eV and atom, with root-mean-square velocities of 2.87 and 3.50 × 10⁵ m/s. With one relaxation time, the current's spin polarisation is 15%, in favour of the majority spin.", "The remaining notes are on the crystal's structure and ground state.", "DFT often gives a metal weak moments that the real one lacks, so this one's may not be real."]}, "run_times": {"this_property": ["r²SCAN single point with band energies, 5 runs (4 atoms, 1,440 k-points, spin-polarised): from 11 s (bands at 147 k-points) to 30 s (bands at 60 k-points) on 16 vCPUs (AMD EPYC), summing to 96 s.", "BoltzTraP2, band interpolation and Boltzmann transport, 3 runs (4 atoms, 11 bands): from 4 s (147 irreducible k-points) to 6 s (60 irreducible k-points) on 4 vCPUs (Intel Xeon), summing to 14 s.", "Together these used 27 vCPU-minutes."]}}